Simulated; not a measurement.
{"subject": "2H-MoTe₂ with V on 2% of the Mo sites (2.6×10²⁰ cm⁻³)", "series": ["Dopants on 2% of the Mo sites of 2H-MoTe₂ (2.6×10²⁰ cm⁻³)", "V on Mo in 2H-MoTe₂"], "host": {"name": "2H-MoTe₂", "space_group": "P6_3/mmc", "conventional_vectors_ang": {"a": [3.542, 0.0, 0.0], "b": [-1.771, 3.068, 0.0], "c": [0.0, 0.0, 14.181]}, "about": "Its lattice was relaxed beforehand in our DFT code, with r²SCAN+rVV10. It's the bulk layered crystal, and not a monolayer. Where the cell has several layers, only one holds a dopant.", "conduction_edge_at": "0.58 of the way from Γ to K", "valence_edge_at": "Γ"}, "cell": {"about": "One neutral dopant in a periodic cell with the undoped lattice, so the dopants form an ordered array, all of them substitutional, with no pairs, clusters or compensating defects. It doesn't show whether so much can be dissolved, or how much of it would be active in a real sample. In particular, one neutral dopant can't form a negative DX centre by taking another's electron.", "formula": "Mo49Te100V", "nearest_dopants_apart_ang": 14.2, "vectors_ang": [[0.0, 0.0, -14.181], [8.856, -15.338, 0.0], [-8.856, -15.338, 0.0]]}, "structure": {"method": "r²SCAN+rVV10 in VASP 6.6.1 (our patched build), on a k-mesh of 3×3×3, through Γ, with our own optimiser. PBEsol first relaxed 6 starts with no symmetry in a cell of 72 atoms: the dopant on its site, with its neighbours moved out or in, with a bond broken in either of two ways, and shaken. r²SCAN+rVV10 then relaxed the lowest few there, each with the symmetry that it nearly had, and the best once more with no symmetry and a bond stretched. The lowest, and up to three others that might be lower at this concentration, were then relaxed in this cell. A form with less symmetry is taken only if it's lower by about 0.03 eV. In r²SCAN+rVV10, a dopant whose valence differs from the replaced atom's began with a moment, and unless one is given lost it, or was lower without it. A hybrid's own relaxation, which wasn't run, might trap a carrier that this leaves free.", "site": "Mo site, beside 6 Te", "point_group": "-6m2", "keeps_the_site's_symmetry": true, "dopant's_move_ang": 0.0, "bonds_ang": ["Te 2.684", "Te 2.684", "Te 2.684", "Te 2.684", "Te 2.684", "Te 2.684"], "the_replaced_atom's_bonds_ang": ["Te 2.722", "Te 2.722", "Te 2.722", "Te 2.722", "Te 2.722", "Te 2.722"], "atoms_near_the_dopant_ang": ["V 0.000 0.000 0.000", "Te 0.000 2.028 1.758", "Te 0.000 2.028 -1.758", "Te -1.756 -1.014 1.758", "Te -1.756 -1.014 -1.758", "Te 1.756 -1.014 1.758", "Te 1.756 -1.014 -1.758", "Mo -1.786 -3.100 0.000", "Mo 1.792 3.096 0.000", "Mo 1.786 -3.100 0.000", "Mo 3.577 0.003 0.000", "Mo -1.792 3.096 0.000", "Mo -3.577 0.003 0.000"]}, "lattice_strain": {"no_result": "It's left out, as this cell's k-mesh is too coarse. "}, "bands": {"method": "Each method is a self-consistent run in VASP 6.6.1 (our patched build) on the structure above, with a Gaussian smearing of 0.08 eV and no spin–orbit coupling. Our own script unfolds its orbitals by projecting them on the host's Bloch states. A doped cell's band edge is where most of the weight of the host's edge state has gone, so the dopant's own states may lie in the gap beyond it. Where the dopant splits degenerate states, an edge or valley is the mean of those that fold onto one k-point of the cell. Changes are from the same cell with no dopant, and an edge's own shift is against the mean potential at the cores of the host's atoms beyond the dopant's neighbours. A share on an atom is that of the weight within all the atoms' spheres. Carriers count as free where over half of their orbital (or 35%, if that gives a whole number of them) lies on the host's few states nearest the edge, or nearly all on its nearest dozen, and the edge itself holds some. Two filled orbitals that share one such state evenly count as one. The plane waves reach 330 eV, with the PAW files Mo_sv, Te_GW and V_sv. The undoped host's Fermi surface for that many carriers comes from fine k-meshes of its primitive cell, in the same method, at 0 K, and gives the rigid bands' values. The unfolded band's shift and slope at 2 pairs of k-points then give the values with the dopant, and those with the same carriers in a uniform background in its place. Those points lie away from the array's Bragg planes, on HSE06's surface for the nearest of 0.5, 1, 2 or 3 carriers in the cell. An ordered array also slows an orbital just by mixing in the host's states that it folds nearby, as a random alloy wouldn't. So the slope is divided by that which the same mixture of up to 14 of the nearest would have in the rigid bands. The Fermi level and the edges keep the array's repulsion between those states, except among nearly level ones, whose mean is taken. The optical mass is ne²/ε₀ωp², with ωp unscreened, so a measured plasma edge lies lower by about √ε∞. It has no enhancement by phonons. None of these functionals has the carriers' dynamical screening, which narrows a real doped crystal's gap, and only the hybrid has part of their exchange. The array folds host states near the valence edge onto each other, and the dopant's self-consistent potential mixes them. The scattering potential is the root-mean-square matrix element between those that first become nearly level, about 0.10 eV from the edge and 1.08 Å⁻¹ apart, times the cell's volume. Where a second band is nearly level at the same wavevector, the mean includes the element with it too, which may be zero by symmetry. In the Born approximation the rate of scattering between them goes as its square. It isn't a mobility, and says nothing of scattering between other states. It's left out where the dopant mixes them strongly with further levels.", "known_error": "The masses missed our check against measured plasma energies: for 10 pairs of host and dopant, HSE06's median error was 32%, and the meta-GGAs' 19 to 34%. In HSE06, Mo in In₂O₃ got no mass, and counts as a miss. P in Ge was within 1%, Sn in In₂O₃ about 10% too light, C in GaAs 45% too heavy, and Nb in SrTiO₃ 65% too light. Two labs' masses for Al in ZnO themselves differ by a factor of 1.8. The rise of the absorption edge, or of the Fermi level over the valence edge, missed our check: for 10 donors in oxides and GaN, HSE06's was always above the measured one, by a median of 0.24 eV, or 82%, and the meta-GGAs' by 0.23 to 0.29 eV. It had the right order in 39 of the 41 pairs of one lab's samples that differ by over 0.05 eV. The gap's narrowing by carriers missed our check: for Si in β-Ga₂O₃ and Zn in GaAs, HSE06 gave only about 12% of that inferred from measurements, and the meta-GGAs about 5%. In our tests on F in ZnO and Al in Si, a cutoff of 620 eV with finer grids moved the meta-GGAs' change of gap, Fermi level and mass by at most 1%. For Al in 54 atoms of Si, a finer k-mesh moved HSE06's by 3%, 1% and under 1%. The array's shape matters. For 147 dopants in two shapes of cell, scaled to one concentration, r²SCAN's change of gap differed by a median of 0.012 eV (28% of it), and for one in ten by over 0.04 eV, or more than its own size. Between two shapes of cell, for 120 donors and acceptors in r²SCAN, the dopant's effect on the Fermi level differed by a median of 0.006 eV (2% of its depth), and for one in ten by over 0.04 eV (9%). Its effect on the mass differed by under 4% of the mass for nine in ten. ", "r²SCAN, a meta-GGA": {"k_mesh": "3×3×3, through Γ", "outcome": "Each dopant gives 1 free hole to the host's valence band, or 2.6×10²⁰ cm⁻³.", "undoped_gap_eV": 0.879, "gap_change_eV": -0.024, "conduction_edge": {"shift_eV": 0.013, "weight_kept_percent": 99, "on_the_dopant_percent": 1.3}, "valence_edge": {"shift_eV": 0.037, "weight_kept_percent": 92, "on_the_dopant_percent": 4.7}, "next_valleys": [{"band": "conduction", "at": "K", "from_the_edge_when_undoped_eV": 0.138, "change_eV": -0.003}, {"band": "valence", "at": "K", "from_the_edge_when_undoped_eV": 0.071, "change_eV": -0.016}], "free_holes": {"with_the_dopant": {"fermi_level_below_the_valence_edge_eV": 0.075, "fermi_level_below_the_conduction_edge_eV": 0.93, "optical_mass_in_electron_masses": 1.44, "unscreened_plasma_energy_eV": 0.498}, "undoped_in_a_uniform_background": {"gap_change_eV": 0.003, "fermi_level_below_the_valence_edge_eV": 0.096, "optical_mass_in_electron_masses": 1.3, "unscreened_plasma_energy_eV": 0.525}, "undoped_with_rigid_bands": {"fermi_level_below_the_valence_edge_eV": 0.097, "optical_mass_in_electron_masses": 1.29, "optical_mass_by_axis": {"across c": 1.14, "along c": 1.77}, "unscreened_plasma_energy_eV": 0.526, "states_at_the_fermi_level_per_eV_cm3": 5.3e+21}, "rigid_bands'_change_with_spin_orbit_coupling": {"fermi_level's_depth_eV": -0.013, "optical_mass_percent": -10}}, "band_at_the_fermi_surface": {"slope_over_the_undoped_band's": 0.89, "at_each_pair_of_k_points": [0.89, 0.89], "with_only_the_seven_nearest_put_down_to_the_array": 0.87, "with_the_array's_own_slowing": 0.6, "weight_kept_percent": 70, "on_the_dopant_percent": 8.6, "mostly_in_its_shell": "d", "on_the_replaced_atom_when_undoped_percent": 1.4}, "scattering_potential_for_holes_eV_ang3": 37.0, "notes": ["It may also have a state with a moment, as another method does. Their energies weren't compared.", "The mass with the dopant is rough, and may change much with the cell, since the band keeps only 68% of its weight at the sampled k-points."]}, "LAK, a meta-GGA made for gaps and bonding": {"k_mesh": "3×3×3, through Γ", "spin": "It was started with a moment, and the array's moments are all parallel. An edge's level is the two spins' mean.", "outcome": "Each dopant gives 1 free hole to the host's valence band, or 2.6×10²⁰ cm⁻³.", "undoped_gap_eV": 0.942, "gap_change_eV": -0.03, "conduction_edge": {"shift_eV": 0.013, "weight_kept_percent": 99, "on_the_dopant_percent": 1.4, "minority_spin_over_majority_eV": 0.007}, "valence_edge": {"shift_eV": 0.043, "weight_kept_percent": 85, "on_the_dopant_percent": 4.8, "split_in_the_minority_spin_between": [{"shift_eV": -0.135, "weight_percent": 11}, {"shift_eV": 0.063, "weight_percent": 85}], "minority_spin_over_majority_eV": 0.04}, "next_valleys": [{"band": "conduction", "at": "K", "from_the_edge_when_undoped_eV": 0.171, "change_eV": -0.003}, {"band": "valence", "at": "K", "from_the_edge_when_undoped_eV": 0.025, "change_eV": -0.005}], "free_holes": {"with_the_dopant": {"fermi_level_below_the_valence_edge_eV": 0.05, "fermi_level_below_the_conduction_edge_eV": 0.962, "optical_mass_in_electron_masses": 1.42, "unscreened_plasma_energy_eV": 0.502}, "undoped_in_a_uniform_background": {"gap_change_eV": 0.0, "fermi_level_below_the_valence_edge_eV": 0.081, "optical_mass_in_electron_masses": 1.14, "unscreened_plasma_energy_eV": 0.561}, "undoped_with_rigid_bands": {"fermi_level_below_the_valence_edge_eV": 0.081, "optical_mass_in_electron_masses": 1.13, "optical_mass_by_axis": {"across c": 0.969, "along c": 1.72}, "unscreened_plasma_energy_eV": 0.562, "states_at_the_fermi_level_per_eV_cm3": 5.9e+21}}, "band_at_the_fermi_surface": {"slope_over_the_undoped_band's": 0.87, "at_each_pair_of_k_points": [0.87, 0.87], "with_only_the_seven_nearest_put_down_to_the_array": 0.85, "with_the_array's_own_slowing": 0.54, "weight_kept_percent": 63, "on_the_dopant_percent": 8.7, "mostly_in_its_shell": "d", "on_the_replaced_atom_when_undoped_percent": 1.4}, "notes": ["The mass with the dopant is rough, and may change much with the cell, since the band keeps only 51% of its weight at the sampled k-points."]}, "no_result": {"TASK": "The electrons didn't stay self-consistent in TASK once further k-points were added.", "HSE06": "It wasn't run in this cell."}}, "run_times": ["PBEsol relaxation of a doped cell in VASP, 8 runs (72 atoms): 522 to 2,359 s each on 16 vCPUs (AMD EPYC).", "r²SCAN+rVV10 relaxation of a doped cell in VASP, 4 runs (72 to 150 atoms): 2,580 to 18,566 s each on 32 vCPUs (AMD EPYC).", "r²SCAN bands of the doped cell in VASP (150 atoms): 14,169 s on 32 vCPUs (Intel Xeon).", "r²SCAN bands of the undoped cell in VASP (150 atoms): 2,387 s on 32 vCPUs (AMD EPYC).", "r²SCAN bands of the undoped cell with carriers in a uniform background in VASP (150 atoms): 3,092 s on 32 vCPUs (AMD EPYC).", "the doped cell's bands in VASP, with no result, 2 runs: 20,908 to 22,551 s each on 32 vCPUs (AMD EPYC).", "LAK bands of the doped cell in VASP (150 atoms): 15,928 s on 32 vCPUs (AMD EPYC).", "LAK bands of the undoped cell in VASP (150 atoms): 2,995 s on 32 vCPUs (AMD EPYC).", "LAK bands of the undoped cell with carriers in a uniform background in VASP (150 atoms): 2,896 s on 32 vCPUs (Intel Xeon).", "r²SCAN+rVV10 stress of the doped cell in VASP (150 atoms): 36,131 s on 32 vCPUs (AMD EPYC).", "r²SCAN+rVV10 stress of the undoped cell in VASP (150 atoms): 5,541 s on 32 vCPUs (AMD EPYC)."]}